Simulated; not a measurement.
{"material": "amorphous SiO₂/largely crystalline HfO₂ with an oxide layer of 75% Pa and 25% In", "family": "dipole layers between amorphous silica and largely crystalline hafnia", "design": {"dopant": "In", "codopant": "Pa", "share": 75}, "added_cations_1e14_per_cm2": {"In": 1.81, "Pa": 5.44}, "method": "Learned potentials made this structure. NEP89 quenched the two films, and PET-MAD relaxed them, and then, with every mass set to 25 u, melted the middle of the stack at 5000 K, held it at 3200 K for 4.5 ps, cooled it to 1400 K in 9 ps and then to 100 K, and relaxed it. r²SCAN at 500 eV (PAW, Γ point, dipole correction) then relaxed it for up to 12 steps, towards 0.12 eV/Å. Atoms tagged 0 stayed where the potentials put them, and those tagged 2 moved as one body. The undoped stacks' and crystalline oxides' values were calculated beforehand in the DFT code, with the same PAW files. A threshold shift is the vacuum step of a blank, which is the same stack with a layer of HfO₂, less this stack's.", "check_against_measurements": "This method missed its check: for six elements, differences between mean shifts were 0.32 V off, where 0.25 was allowed and predicting no change gives 0.44. That supports a large change's direction, and not its size. The other quantities are unchecked. No measured shift was compared for In. No measured shift was compared for Pa.", "limits": "There is no silicon channel, gate metal or fixed charge, and the layer was put at the interface by hand. The potentials have no explicit long-range electrostatics. PET-MAD's energies favour large dipoles more than r²SCAN's do, so it probably exaggerates differences between layers. The slab's free faces can set its gap. The melt's height is fixed by an assumed volume for each oxide, which the added thickness mostly repeats.", "note": "This is one small glass. Its step scatters from glass to glass by 0.6 to 1.2 V, depending on the layer, so only the mean of many is a prediction. A state's shares are as the DFT code divides it among the atoms, and another division would give other shares.", "zero_of_the_shifts": "The blank only adds HfO₂ to HfO₂, which should shift nothing, yet its vacuum step lies 0.26 ± 0.05 V from that of the stack with no layer, for an unknown cause. So the zero of these shifts is unsure by about that much, and those from the blank were mostly more negative than the measured ones. This layer's mean shift is negative from the blank and positive from the stack with no layer, so the calculation doesn't show which way it moves a threshold.", "threshold_shift_of_all_cells_V": {"mean": -0.176, "standard_error": 0.06, "cells": 127, "mean_from_the_stack_with_no_layer": 0.085}, "r2SCAN": {"vacuum_step_hafnia_less_silica_eV": -1.399, "slab_gap_eV": 2.891, "highest_filled_state_shares": {"Si": 0.0, "O": 0.93, "Hf": 0.05, "Pa": 0.01, "In": 0.01}, "lowest_empty_state_shares": {"Si": 0.0, "O": 0.11, "Hf": 0.01, "Pa": 0.88, "In": 0.0}, "threshold_shift_V": -0.228, "largest_force_left_eV_per_angstrom": 1.032, "dopants": {"In": {"effective_coordination_number": 5.09, "oxygen_bond_angstrom": 2.137, "share_of_its_oxygens_on_Si": 0.36, "share_of_its_oxygens_on_Hf": 0.45}, "Pa": {"effective_coordination_number": 6.29, "oxygen_bond_angstrom": 2.229, "share_of_its_oxygens_on_Si": 0.28, "share_of_its_oxygens_on_Hf": 0.52}}, "Si_O_Si_bridges": 43, "oxygens_on_one_Si": 10, "O_O_bonds": 0}, "structure_from_the_learned_potentials": {"cell_angstrom": [10.5, 10.5, 30.0], "elements": "Si Si O O Si O O Si O Si Si Si O O O O Si Si O O O O Si O O O O O Si O Si O O O O O Si O Si O Si O O O O O O O O O Si O Si Si Si Si O Si O O O O O Si Si O O O O O O Si O O O O O O Hf O O O O O Hf O O Hf O Hf O O Hf O O O Hf Hf O Hf Hf O O Hf O O O O Hf Hf O Hf Hf Hf O O O O Hf O O O O O O O Hf O Hf Hf O O Hf O O O O Hf Hf Hf O Hf O O O Pa O O O O O In O O O In O Pa O O O Pa O Pa Pa Pa O O O O", "tags": "10011110111001011101001010100101101010011100011111101000111000010011101011221221211222222111112112122221121222212121111222111111212221212121112211111111111111111111111111", "positions_angstrom": [[5.971, 6.156, 12.032], [10.06, 7.42, 6.516], [2.42, 7.739, 7.655], [3.699, 8.064, 9.944], [9.577, 3.19, 13.198], [0.426, 3.408, 9.538], [6.731, 5.862, 10.615], [6.4, 3.985, 7.063], [6.984, 0.756, 11.465], [3.395, 0.903, 11.874], [7.301, 1.192, 13.063], [7.18, 6.887, 6.21], [9.618, 8.591, 7.568], [2.096, 9.056, 15.255], [2.889, 2.609, 8.579], [2.457, 8.266, 12.192], [9.657, 2.922, 10.392], [7.326, 4.496, 9.891], [6.654, 5.325, 6.12], [0.461, 6.697, 14.751], [2.307, 5.9, 5.859], [6.117, 7.909, 5.479], [4.955, 3.58, 11.256], [0.992, 3.598, 7.053], [4.018, 4.35, 10.214], [8.722, 7.001, 5.65], [0.112, 7.233, 12.138], [6.251, 1.048, 8.626], [8.091, 9.01, 7.933], [5.108, 4.762, 12.395], [3.432, 8.661, 8.505], [2.242, 0.953, 10.73], [10.078, 9.516, 15.445], [0.709, 1.144, 8.5], [6.35, 3.326, 10.488], [4.889, 4.062, 7.632], [0.4, 6.018, 13.251], [2.571, 5.163, 8.333], [4.986, 8.916, 6.104], [7.904, 9.513, 18.85], [1.574, 0.106, 9.499], [0.86, 9.312, 10.265], [0.806, 8.001, 5.612], [0.138, 6.085, 7.277], [6.625, 2.439, 6.482], [6.59, 6.134, 16.026], [8.693, 1.747, 9.773], [10.226, 7.918, 20.536], [2.762, 0.983, 13.346], [8.78, 4.286, 10.506], [3.881, 8.475, 11.482], [2.778, 10.134, 8.498], [0.906, 8.644, 11.816], [1.266, 2.675, 8.388], [3.678, 4.028, 8.699], [6.469, 0.862, 7.002], [5.01, 7.444, 11.983], [6.055, 6.942, 14.727], [6.132, 1.413, 14.188], [7.447, 4.266, 8.262], [7.717, 10.283, 6.946], [4.834, 8.659, 7.711], [3.55, 8.438, 5.418], [7.405, 0.709, 9.86], [1.484, 5.181, 7.107], [7.299, 7.582, 7.696], [4.346, 2.219, 11.781], [7.884, 9.678, 9.427], [0.456, 9.827, 12.81], [5.354, 0.035, 6.077], [4.283, 10.043, 11.662], [2.321, 7.546, 6.04], [10.331, 2.582, 18.62], [0.521, 9.307, 18.001], [3.642, 4.353, 24.531], [6.087, 7.848, 24.579], [7.852, 0.895, 20.832], [6.407, 6.096, 22.767], [7.524, 0.848, 23.047], [7.712, 7.753, 20.858], [3.686, 6.092, 22.571], [6.248, 8.559, 14.84], [5.273, 6.183, 18.892], [8.941, 9.595, 22.57], [7.524, 4.347, 23.053], [8.895, 7.848, 24.528], [3.641, 0.848, 24.522], [2.275, 7.845, 23.048], [6.082, 0.843, 24.572], [0.855, 4.456, 18.514], [7.674, 3.671, 16.067], [5.586, 0.902, 17.077], [9.181, 9.563, 20.456], [10.418, 6.332, 18.364], [8.888, 0.85, 24.523], [8.824, 7.536, 16.42], [5.935, 2.628, 15.854], [10.189, 6.095, 24.156], [7.808, 5.815, 18.764], [2.275, 4.347, 23.053], [4.94, 9.593, 24.15], [6.406, 2.598, 22.764], [1.161, 9.596, 22.769], [6.342, 4.17, 19.391], [0.565, 1.211, 16.567], [6.086, 4.343, 24.582], [2.97, 0.738, 16.233], [8.934, 2.601, 22.57], [4.938, 6.094, 24.158], [2.272, 0.848, 23.051], [3.685, 2.604, 22.572], [9.251, 6.237, 20.328], [7.527, 7.845, 23.052], [3.611, 2.749, 20.473], [1.156, 6.095, 22.762], [10.251, 2.396, 14.442], [7.763, 2.674, 18.864], [10.388, 0.671, 20.261], [9.143, 2.594, 20.362], [8.893, 4.353, 24.528], [3.688, 9.593, 22.566], [1.155, 2.596, 22.761], [8.138, 0.824, 16.835], [4.906, 4.438, 20.718], [2.445, 4.372, 21.008], [10.291, 4.465, 20.26], [8.428, 5.613, 16.875], [4.93, 7.771, 20.715], [10.188, 9.595, 24.158], [3.663, 6.092, 20.463], [0.837, 7.843, 24.578], [0.831, 0.848, 24.58], [4.937, 2.596, 24.157], [3.094, 9.952, 18.617], [0.836, 4.344, 24.579], [7.793, 4.27, 20.921], [3.644, 7.846, 24.521], [3.685, 9.439, 20.509], [10.186, 2.596, 24.155], [6.338, 8.049, 19.339], [2.433, 5.066, 16.115], [6.723, 0.845, 18.838], [6.411, 9.594, 22.759], [8.934, 6.098, 22.57], [5.539, 9.946, 19.774], [1.35, 0.82, 18.498], [2.49, 7.83, 20.898], [3.006, 7.653, 17.131], [9.746, 4.821, 13.293], [2.758, 0.846, 20.876], [10.11, 4.429, 16.836], [3.292, 4.929, 14.088], [4.582, 3.737, 15.061], [5.627, 8.528, 17.443], [10.265, 2.58, 11.85], [9.395, 2.496, 16.481], [2.675, 5.48, 18.746], [8.003, 9.558, 15.702], [5.386, 3.888, 17.576], [8.216, 0.031, 13.763], [6.835, 6.415, 13.374], [4.056, 9.628, 16.584], [5.397, 2.198, 19.708], [0.74, 7.788, 16.57], [4.121, 5.69, 17.036], [1.117, 0.36, 14.56], [8.026, 2.684, 13.046], [2.394, 2.712, 18.805], [1.795, 5.284, 12.872], [4.454, 6.625, 14.753]]}, "structure_after_r2SCAN": {"cell_angstrom": [10.5, 10.5, 30.0], "elements": "Si Si O O Si O O Si O Si Si Si O O O O Si Si O O O O Si O O O O O Si O Si O O O O O Si O Si O Si O O O O O O O O O Si O Si Si Si Si O Si O O O O O Si Si O O O O O O Si O O O O O O Hf O O O O O Hf O O Hf O Hf O O Hf O O O Hf Hf O Hf Hf O O Hf O O O O Hf Hf O Hf Hf Hf O O O O Hf O O O O O O O Hf O Hf Hf O O Hf O O O O Hf Hf Hf O Hf O O O Pa O O O O O In O O O In O Pa O O O Pa O Pa Pa Pa O O O O", "tags": "10011110111001011101001010100101101010011100011111101000111000010011101011221221211222222111112112122221121222212121111222111111212221212121112211111111111111111111111111", "positions_angstrom": [[5.957, 6.134, 11.97], [10.06, 7.42, 6.516], [2.42, 7.739, 7.655], [3.713, 8.072, 9.933], [9.551, 3.15, 13.094], [0.42, 3.406, 9.53], [6.706, 5.83, 10.561], [6.4, 3.985, 7.063], [7.018, 0.709, 11.441], [3.304, 0.869, 11.92], [7.266, 1.219, 13.02], [7.18, 6.887, 6.21], [9.618, 8.591, 7.568], [2.052, 9.008, 14.992], [2.889, 2.609, 8.579], [2.349, 8.193, 12.09], [9.638, 2.877, 10.337], [7.308, 4.452, 9.886], [6.654, 5.325, 6.12], [0.319, 6.656, 14.385], [2.307, 5.9, 5.859], [6.117, 7.909, 5.479], [4.93, 3.52, 11.243], [0.992, 3.598, 7.053], [4.021, 4.333, 10.21], [8.722, 7.001, 5.65], [-0.007, 7.185, 11.828], [6.251, 1.048, 8.626], [8.091, 9.01, 7.933], [5.091, 4.736, 12.358], [3.432, 8.661, 8.505], [2.198, 0.896, 10.731], [10.024, 9.099, 15.033], [0.709, 1.144, 8.5], [6.333, 3.276, 10.487], [4.889, 4.062, 7.632], [0.309, 5.966, 12.915], [2.571, 5.163, 8.333], [4.986, 8.916, 6.104], [7.642, 9.446, 18.374], [1.559, 0.094, 9.465], [0.829, 9.265, 10.109], [0.806, 8.001, 5.612], [0.138, 6.085, 7.277], [6.625, 2.439, 6.482], [6.423, 6.159, 15.944], [8.68, 1.725, 9.683], [9.877, 7.882, 20.315], [2.586, 0.93, 13.358], [8.763, 4.235, 10.488], [3.818, 8.443, 11.483], [2.778, 10.134, 8.498], [0.815, 8.589, 11.632], [1.266, 2.675, 8.388], [3.678, 4.028, 8.699], [6.469, 0.862, 7.002], [4.945, 7.388, 11.95], [6.084, 7.02, 14.611], [5.951, 1.51, 13.923], [7.447, 4.266, 8.262], [7.717, 10.283, 6.946], [4.834, 8.659, 7.711], [3.55, 8.438, 5.418], [7.409, 0.687, 9.836], [1.484, 5.181, 7.107], [7.299, 7.582, 7.696], [4.25, 2.192, 11.769], [7.881, 9.655, 9.424], [0.339, 9.793, 12.594], [5.354, 0.035, 6.077], [4.205, 10.0, 11.761], [2.321, 7.546, 6.04], [10.034, 2.484, 18.359], [0.373, 9.021, 17.621], [3.226, 4.274, 24.173], [5.672, 7.768, 24.221], [7.442, 0.793, 20.449], [5.992, 6.016, 22.409], [7.108, 0.768, 22.689], [7.353, 7.738, 20.486], [3.271, 6.013, 22.213], [6.566, 8.562, 14.726], [5.006, 6.113, 18.597], [8.525, 9.516, 22.212], [7.109, 4.268, 22.695], [8.479, 7.769, 24.17], [3.225, 0.769, 24.164], [1.86, 7.766, 22.69], [5.667, 0.764, 24.214], [0.627, 4.316, 18.511], [7.43, 3.72, 15.802], [4.839, 0.996, 16.788], [8.782, 9.461, 20.134], [10.22, 6.162, 18.334], [8.473, 0.77, 24.165], [8.796, 7.406, 16.307], [5.692, 2.604, 15.631], [9.773, 6.016, 23.798], [7.523, 5.761, 18.548], [1.86, 4.268, 22.695], [4.525, 9.514, 23.792], [5.99, 2.518, 22.406], [0.745, 9.517, 22.411], [6.002, 4.145, 19.135], [-0.593, 0.598, 16.428], [5.671, 4.263, 24.224], [1.994, 0.696, 16.217], [8.519, 2.522, 22.212], [4.522, 6.015, 23.8], [1.857, 0.768, 22.693], [3.27, 2.524, 22.214], [8.963, 6.162, 20.06], [7.112, 7.766, 22.694], [3.241, 2.653, 20.111], [0.741, 6.016, 22.404], [10.228, 2.425, 14.38], [7.429, 2.644, 18.554], [10.011, 0.527, 19.892], [8.766, 2.489, 20.062], [8.477, 4.274, 24.17], [3.273, 9.514, 22.208], [0.74, 2.517, 22.403], [7.307, 1.001, 16.545], [4.496, 4.364, 20.409], [1.988, 4.31, 20.553], [9.88, 4.298, 20.121], [8.255, 5.545, 16.713], [4.589, 7.708, 20.345], [9.772, 9.516, 23.8], [3.326, 6.041, 20.086], [0.422, 7.764, 24.22], [0.416, 0.768, 24.222], [4.522, 2.517, 23.799], [2.767, 9.932, 18.31], [0.42, 4.264, 24.221], [7.394, 4.159, 20.625], [3.229, 7.767, 24.163], [3.36, 9.367, 20.176], [9.771, 2.517, 23.797], [6.009, 7.982, 18.956], [2.253, 5.458, 15.626], [6.316, 0.824, 18.481], [5.996, 9.515, 22.401], [8.519, 6.018, 22.212], [5.223, 9.867, 19.432], [0.923, 0.674, 18.151], [2.146, 7.757, 20.522], [2.888, 7.669, 16.955], [9.688, 4.769, 13.04], [2.366, 0.766, 20.521], [9.947, 4.377, 16.672], [3.268, 5.156, 13.714], [4.354, 3.88, 14.915], [5.363, 8.63, 17.095], [10.227, 2.453, 11.782], [9.026, 2.5, 16.3], [2.468, 5.367, 18.305], [8.142, 9.562, 15.795], [5.151, 3.854, 17.302], [8.215, 0.215, 13.907], [6.842, 6.382, 13.291], [3.694, 9.651, 16.353], [5.04, 2.149, 19.388], [0.71, 7.494, 16.272], [3.985, 5.64, 16.676], [0.817, 0.264, 14.419], [7.991, 2.7, 12.969], [2.045, 2.582, 18.466], [1.713, 5.262, 12.513], [4.455, 6.822, 14.551]]}, "run_times": ["melt and quench of 2 cells with the learned potential PET-MAD, 64 runs (170 atoms): 4,447 to 6,312 s each on 4 vCPUs (AMD EPYC).", "r²SCAN relaxation, 128 runs (170 atoms): 335 to 3,341 s each on 16 vCPUs (AMD EPYC, Intel Xeon).", "HSE06 single point, 4 runs (170 atoms): 583 to 734 s each on 16 vCPUs (AMD EPYC)."]}